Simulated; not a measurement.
{"formula": "CuSbS2", "space_group": "C2/c", "property": "band gap", "method": {"name": "HSE06, without phonons or spin–orbit coupling, but for the values that name the coupling", "program": "dft", "known_error": "In our tests on 80 compounds of Cu or Ag, HSE06 missed the measured gap by 0.35 eV on average, and was usually too narrow."}, "notes": ["HSE06's band edges were sought on its k-mesh, at points where the ground state's bands lie at or near their edges, and where its own levels pointed to a narrower gap. So a place that symmetry doesn't fix is usually taken from those bands, and is only rough.", "The change that spin–orbit coupling makes to the gap is from HSE06 made self-consistent with it.", "Coordinates of k are in the reciprocal axes of the conventional cell."], "structure": {"cell": {"a": 11.774, "b": 4.743, "c": 12.618, "beta": 101.89}, "sites": [["Cu", "4a", 0, 0, 0], ["Cu", "4e", 0, 0.483, 0.25], ["Sb", "8f", 0.2494, 0.4375, 0.12], ["S", "8f", 0.0966, 0.2658, 0.408], ["S", "8f", 0.1317, 0.2125, 0.6965]], "relaxed_in": "r²SCAN", "starting_structure": "a calculated one from the Alexandria database"}, "values": {"band_gap_eV": 1.91, "gap_type": "indirect", "valence_top_at": "Γ", "conduction_bottom_at": "near k = (0.44, 0, 0.17)", "least_direct_gap_eV": 1.99, "least_direct_gap_at": "near k = (0.56, 0, 0.33)", "band_gap_with_spin_orbit_eV": 1.89, "least_direct_gap_with_spin_orbit_eV": 1.97}, "measured": ["Measured on CuSbS2 (Pnma): band gap 1.5 eV (approximate).", "Measured on CuSbS2 (Pnma): band gap 1.5 eV.", "Measured on CuSbS2 (Pnma): optical gap 1.5 eV (surface oxidised to antimony oxide, optical measurements).", "Measured on CuSbS2 (Pnma): smallest direct gap 1.6 eV (300 K, optical absorption).", "Measured on CuSbS2 (Pnma): smallest direct gap 1.45 eV (powder, diffuse reflectance)."], "ground_state": {"method": "r²SCAN", "program": "dft", "energy_above_hull_meV_per_atom": 37, "band_gap_eV": 1.26, "band_gap_with_spin_orbit_eV": 1.24, "magnetic_order": "none"}, "notes_on_the_results": {"notes": ["At their nearest, the two edges' k-points lie 0.27 Å⁻¹ apart.", "The remaining notes are on the crystal's structure and ground state.", "Another structure of this formula, a measured one (COD 9009503) in space group Pnma, lies 29 meV per atom below the crystal."]}, "run_times": {"this_property": ["HSE06 single point with band energies, 2 runs (16 atoms): 21 s (15 k-points, bands at 3 k-points) and 23 s (60 k-points, bands at 6 k-points) on 16 vCPUs.", "HSE06+SOC single point with band energies (16 atoms, 15 k-points, bands at 3 k-points): 1.9 min on 32 vCPUs (Intel Xeon).", "Together these used 73 vCPU-minutes."]}}